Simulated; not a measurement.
{"formula": "YbRu4B4", "space_group": "I4_1/acd", "property": "electric field gradients and quadrupole couplings", "method": {"name": "r²SCAN", "program": "dft", "known_error": "In our tests on 74 crystals, none a known magnet or with a U, 83 quadrupole couplings lay typically 10% from the measured ones, but small ones can be far off, and in four salts with nearly degenerate d orbitals Fe's Mössbauer splittings were mostly 1.6 to 3 times too large."}, "notes": ["The gradients are for atoms at rest. Vzz is the tensor's principal value of largest size. A coupling is the size of eQVzz/h, for the isotope's tabulated quadrupole moment Q (Stone, IAEA, INDC(NDS)-0833, 2021).", "Spin–orbit coupling is left out, which can move the gradients at and beside Yb. In our tests it moved some heavy elements' by next to nothing, and Bi's in Bi₂Se₃ by over half.", "The gradients are those of the magnetic state, whose order, uneven filling of the orbitals or slight distortion can give a site a gradient or an asymmetry that the structure's symmetry forbids. Where it makes a site's atoms differ, the largest is given. An NQR line leaves out the hyperfine field of that order, which would split it.", "The remaining notes are on the crystal's structure and ground state.", "r²SCAN binds trivalent Yb too weakly, by about 0.6 eV for each Yb atom beyond its usual error, and divalent YbCl₂ by 0.4, in our tests against measurement. It also puts Yb's filled 4f levels too high, which narrows the gap of a compound of divalent Yb or closes it.", "r²SCAN can give a metal moments that are too large, or that the real one lacks, and can choose the wrong order."], "caution": "Some of these results are doubtful; see the notes after them.", "values": {"sites": {"Yb": {"Vzz_1e21_V_per_m2": null}, "Ru": {"Vzz_1e21_V_per_m2": -6.39, "asymmetry": 0.5, "isotope": "101Ru", "quadrupole_coupling_size_MHz": 71.1, "highest_NQR_line_MHz": 20.4}, "B": {"Vzz_1e21_V_per_m2": 0.43, "asymmetry": 0.83, "Vzz_axis": "at 62° to its shortest bond (to B)", "isotope": "11B", "quadrupole_coupling_size_MHz": 0.425, "highest_NQR_line_MHz": 0.236}}}, "structure": {"origin_choice": 2, "cell": {"a": 7.424, "c": 14.982}, "sites": [["Yb", "8b", 0, 0.25, 0.125], ["Ru", "32g", 0.1149, 0.1001, 0.4369], ["B", "32g", 0.139, 0.0825, 0.2939]], "relaxed_in": "r²SCAN", "starting_structure": "a calculated one from the Materials Project"}, "ground_state": {"method": "r²SCAN", "program": "dft", "energy_above_hull_meV_per_atom": 11, "magnetic_order": "antiferromagnetic", "kind_of_order_is_decided_in_this_method": false}, "notes_on_the_results": {"notes": ["In 10²¹ V/m², Vzz comes out as −6.11 (asymmetry 0.44) at Yb. That isn't given as a value, since the f shell may be partly filled, and this calculation can't be relied on for which of its orbitals are filled.", "By Löwdin's projections, B's p orbital along the axis of Vzz holds 0.82 electrons, and the two across it 0.85 each on average. These counts move charge from anions to cations, so they compare only between sites with like neighbours, and to about 0.03 electron. In our tests an imbalance of under 0.2 electron followed the gradient poorly.", "At Ru, a coarser mesh of k-points may change the gradient by up to a quarter, or by 0.04 × 10²¹ V/m² where it is small.", "Where the asymmetry is near 1, Vzz's sign and axis say little.", "The remaining notes are on the crystal's structure and ground state.", "The magnetic order is undecided, since the lowest states are too close to rank with confidence."]}, "run_times": {"this_property": ["r²SCAN single point with electric field gradients (36 atoms, 245 k-points, spin-polarised): 5.2 min on 16 vCPUs (AMD EPYC).", "r²SCAN single point with electric field gradients (36 atoms, 147 k-points, spin-polarised): 3.0 min on 32 vCPUs (Intel Xeon).", "r²SCAN single point (36 atoms, 245 k-points, spin-polarised): 12 min on 32 vCPUs (AMD EPYC).", "Together these used 9.5 vCPU-hours."]}}